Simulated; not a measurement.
{"subject": "Diffusion of one Cu adatom at an A step (with a square microfacet), with Ta in every second site of its edge, of Cu(111)", "series": ["Cu adatoms at an A step (with a square microfacet) of Cu(111), with a solute in its edge, in which the solute changes"], "substrate": "The cell has Cu₇₈Ta₂ and one adatom, in 10.07 × 10.38 Å at 90°, and is 23.7 Å high. It was cut from the fcc crystal (a = 3.561 Å in r²SCAN+rVV10), with close-packed rows along x, and its lowest 40 atoms are held. The slab is the vicinal (3 2 2) face, whose straight steps have no kinks and lie only four or five rows apart. The added element's arrangement is a chosen model, and wasn't compared with others, such as mixed, clustered or misfitted ones. The clean slab was relaxed in each semilocal method, also from one random shake, which found nothing lower by over 0.02 eV. No other reconstruction was tried, whatever the real face does.", "method": {"r²SCAN+rVV10": "Plane-wave PAW in the DFT code, with a cutoff of 450 eV (the middle of a smooth one), 3 × 3 k-points centred on Γ, Gaussian smearing of 0.15 eV extrapolated to zero, and a dipole correction. Sites and saddles were run without spin, unless a test of each found a lower magnetic state. Each site and saddle is converged to 0.03 eV/Å on DFT's own forces, and each saddle's DFT curvature along its path is negative or nearly zero, unless a doubt says otherwise. Forces had an SCF tolerance of 1e-6 eV an atom, which is looser than the default. Each energy had the default, and the program's search for lower electronic states.", "PBEsol": "Converged in the same way at its own lattice constant (+0.1%), with a cutoff of 420 eV. Its points began at r²SCAN+rVV10's, and it had no search of its own for other sites or paths.", "RPBE": "Converged in the same way at its own lattice constant (+3.2%), with a cutoff of 420 eV. Its points began at r²SCAN+rVV10's, and it had no search of its own for other sites or paths.", "search": "The learned potential PET-MAD-S v1.6.0 and then PET-OMAD-S v1.0.0, corrected to this case's 41 r²SCAN+rVV10 points, proposed the structures. From 25 unlike places it found 4 sites and traced 5 paths between sites, and 6 exchanges with one surface atom, of which DFT followed the lowest if it came within about 0.6 eV of the hops. Every energy here is DFT's, but which sites a saddle joins, and the stability of each point in other directions, rest on that corrected potential.", "left_out": "The energies have no zero-point or thermal part, and no spin–orbit coupling. The cell is neutral, and the surface has no defects but those named."}, "known_errors": ["Against 5 measured barriers along steps, r²SCAN+rVV10's median error is 35% (0.27 eV), and against 10 measured Ehrlich–Schwoebel barriers it is 0.15 eV (120% of their mean size), with 0.68 eV the worst. PBEsol's are 39% and 136%, and RPBE's 30% and 98%. Always guessing the median measured value would err by 18% and 0.05 eV (44%), so both miss our marks. It was noticed afterwards that one measured descent probably counts from a trap at the step's brink. Counted so, r²SCAN+rVV10's median error falls to 0.10 eV (85%), which still misses. Real steps have kinks, at which descent can be easier. On flat faces, mostly of metals, r²SCAN+rVV10's barriers have a median error of 26% against 87 measurements, which misses our mark of 20%.", "Against 26 measured adsorption energies of metal atoms, nearly all on metals, r²SCAN+rVV10's median error is 26% (0.53 eV; always guessing the measured median gives 15%), and it binds too strongly in 21. That misses our mark of 10%.", "A harder search from other starts, begun on another potential, was made for 7 random cases of this sort (1 slower one had not ended, and may do worse). It changed none of 27 barriers by over 0.03 eV, and 1 more had a value in only one of the searches. Rearranged structures are only met by chance, and it met one over 0.1 eV below the usual search's lowest in none of those cases.", "In 4 random cases at steps, one more layer with a finer k-mesh and more vacuum changed barriers by a mean of 0.02 eV (4% of their mean size) and at most 0.05 eV, and adsorption energies by a mean of 0.01 eV (1% or less of their mean size) and at most 0.01 eV. It changed one case's Ehrlich–Schwoebel barriers by more, from +0.09 to -0.06 eV by a hop, and from -0.07 to -0.16 by exchange. Wider terraces weren't tried. "], "meanings": "An adsorption energy is from the clean slab and the free atom, and is negative where the atom binds. The terrace's hop runs along the step, between the first and second rows behind the edge's own. A barrier for descending counts from the lowest site at the brink, or from the terrace's if the brink has none. An Ehrlich–Schwoebel barrier is the descent's saddle less that of the terrace's hop. In an exchange the adatom takes the place of an atom of the edge, and pushes it out to the step's foot. Exchange on the terrace and along the foot isn't covered, though on some (100) faces it is the terrace's easier move.", "energies_eV": {"barrier for hopping on the terrace": {"r²SCAN+rVV10": 0.068, "PBEsol": 0.065, "RPBE": 0.062}, "barrier for hopping along the step's foot": {"r²SCAN+rVV10": 0.396, "PBEsol": 0.376, "RPBE": 0.318}, "barrier for descending by a hop": {"r²SCAN+rVV10": 0.376, "PBEsol": 0.371, "RPBE": 0.233}, "Ehrlich–Schwoebel barrier, by a hop": {"r²SCAN+rVV10": 0.022, "PBEsol": -0.011, "RPBE": -0.204}, "barrier for descending by exchange": {"r²SCAN+rVV10": 0.086, "PBEsol": 0.079, "RPBE": 0.129}, "Ehrlich–Schwoebel barrier, by exchange": {"r²SCAN+rVV10": -0.268, "PBEsol": -0.303, "RPBE": -0.308}, "energy at the step's foot, from the terrace": {"r²SCAN+rVV10": -0.946, "PBEsol": -0.966, "RPBE": -0.815}, "adsorption energy at the step's foot": {"r²SCAN+rVV10": -4.095, "PBEsol": -4.041, "RPBE": -3.096}}, "agreement_between_methods": ["The barrier for hopping along the step's foot spans 0.078 eV among these 3 methods, or 21% of their mean size.", "They disagree on the sign of the Ehrlich–Schwoebel barrier, by a hop.", "The adsorption energy at the step's foot spans 0.999 eV among these 3 methods, or 27% of their mean size.", "Of descent by a hop and descent by exchange, descent by exchange is lower in r²SCAN+rVV10, PBEsol and RPBE."], "rates_per_second": {"about": "At 25, 100, 250 and 400 °C, for crossing one copy of that saddle from the site that its barrier counts from, by transition-state theory with no tunnelling or recrossing. Every method takes r²SCAN+rVV10's prefactors, which treat the adatom alone, on a held slab, as a quantum harmonic oscillator. The prefactors haven't been checked against measurements, and an error of 0.1 eV in a barrier changes a rate 49-fold at 25 °C and 5.6-fold at 400 °C.", "hopping on the terrace": {"prefactor": "2.0e12, 2.0e12, 2.0e12, 2.0e12 (from vibrations of 2.4, 3.0 and 5.8 THz at the site, and 3.6 and 5.9 THz across the saddle)", "note": "The barrier is under 3 kT from 25 °C in r²SCAN+rVV10, PBEsol and RPBE. The motion is then no longer by separate hops, and the rate is only a scale.", "r²SCAN+rVV10": "1.4e11, 2.4e11, 4.4e11, 6.1e11", "PBEsol": "1.6e11, 2.6e11, 4.7e11, 6.5e11", "RPBE": "1.8e11, 2.9e11, 5.0e11, 6.8e11", "fastest_over_slowest": "1.3, 1.2, 1.1, 1.1"}, "hopping along the step's foot": {"prefactor": "3.6e12, 3.6e12, 3.6e12, 3.6e12 (from vibrations of 3.4, 4.6 and 5.0 THz at the site, and 4.2 and 5.2 THz across the saddle)", "r²SCAN+rVV10": "7.3e5, 1.6e7, 5.5e8, 3.9e9", "PBEsol": "1.6e6, 3.0e7, 8.5e8, 5.5e9", "RPBE": "1.5e7, 1.8e8, 3.1e9, 1.5e10", "fastest_over_slowest": "21, 11, 5.6, 3.8"}, "descending by a hop": {"prefactor": "2.6e12, 2.6e12, 2.6e12, 2.6e12 (from vibrations of 2.6, 3.0 and 5.9 THz at the site, and 3.0 and 5.6 THz across the saddle)", "r²SCAN+rVV10": "1.2e6, 2.2e7, 6.3e8, 4.0e9", "PBEsol": "1.4e6, 2.6e7, 7.0e8, 4.4e9", "RPBE": "3.0e8, 1.9e9, 1.5e10, 4.7e10", "fastest_over_slowest": "2.6e2, 85, 24, 12"}, "descending by exchange": {"prefactor": "2.0e12, 2.0e12, 2.0e12, 2.0e12 (assumed to be that for hopping on the terrace, so these rates may be tenfold off or more)", "note": "The barrier is under 3 kT from 100 °C in r²SCAN+rVV10 and PBEsol, and from 250 °C in RPBE. The motion is then no longer by separate hops, and the rate is only a scale.", "r²SCAN+rVV10": "7.0e10, 1.4e11, 2.9e11, 4.5e11", "PBEsol": "9.2e10, 1.7e11, 3.4e11, 5.1e11", "RPBE": "1.3e10, 3.6e10, 1.1e11, 2.1e11", "fastest_over_slowest": "7, 4.7, 3, 2.4"}}, "sites_and_saddles_in_r²SCAN+rVV10": {"terrace site": {"nearest_neighbours_A": "1 Cu at 2.32, 1 Cu at 2.35, 1 Cu at 2.37", "distance_beyond_the_edge's_row_A": -3.61, "height_over_the_edge's_row_A": 1.81, "most_displaced_atom_of_the_slab": "Cu, by 0.07 Å", "adatom's_Bader_charge_e": 0.06, "adatom's_Hirshfeld_moment_muB": 0.0, "change_in_the_work_function_eV": -0.31, "atoms_around_the_adatom_A": "Cu 0.00 0.00 0.00; Cu -1.23 0.24 -1.95; Cu 1.36 0.23 -1.90; Cu 0.09 -1.91 -1.40; Cu 0.07 2.33 -2.23; Cu -2.46 -1.87 -1.38; Cu 2.57 -1.88 -1.41; Cu 0.07 0.51 -4.04; Cu -2.47 2.35 -2.29; Cu -1.19 -1.64 -3.59; Cu 1.33 -1.63 -3.59; Cu -3.72 0.23 -1.88; Cu 2.59 2.35 -2.29"}, "saddle on the terrace": {"energy_over_the_terrace_site_eV": 0.068, "nearest_neighbours_A": "1 Cu at 2.27, 1 Cu at 2.30, 1 Cu at 2.67, 1 Cu at 2.72", "distance_beyond_the_edge's_row_A": -3.1, "height_over_the_edge's_row_A": 1.79, "most_displaced_atom_of_the_slab": "Cu, by 0.15 Å", "adatom's_Bader_charge_e": 0.07, "adatom's_Hirshfeld_moment_muB": 0.0, "change_in_the_work_function_eV": -0.32, "adatom's_rough_share_of_the_motion_along_the_path": 0.97, "atoms_around_the_adatom_A": "Cu 0.00 0.00 0.00; Cu -0.65 -1.49 -1.59; Cu 0.69 0.77 -2.05; Cu 1.83 -1.33 -1.42; Cu -1.82 0.71 -1.89; Cu -0.60 2.84 -2.36; Cu -3.16 -1.41 -1.50; Cu 3.18 0.75 -1.97; Ta 0.63 -3.68 -1.06; Cu 0.64 -1.13 -3.70; Cu -1.91 -3.48 -1.13; Cu 1.92 2.86 -2.38"}, "site at the brink": {"energy_over_the_terrace_site_eV": -0.285, "nearest_neighbours_A": "1 Cu at 2.33, 1 Cu at 2.35, 1 Ta at 2.55", "distance_beyond_the_edge's_row_A": -0.68, "height_over_the_edge's_row_A": 1.88, "most_displaced_atom_of_the_slab": "Cu, by 0.09 Å", "adatom's_Bader_charge_e": -0.13, "adatom's_Hirshfeld_moment_muB": 0.0, "change_in_the_work_function_eV": -0.28, "atoms_around_the_adatom_A": "Cu 0.00 0.00 0.00; Cu -1.13 -1.13 -1.70; Cu 0.18 0.98 -2.12; Ta 1.45 -1.35 -1.61; Cu -2.38 0.96 -2.06; Cu 2.65 0.97 -2.05; Cu 0.16 -0.94 -3.82; Cu -1.11 3.09 -2.54"}, "saddle of the descent by a hop": {"energy_over_the_terrace_site_eV": 0.091, "nearest_neighbours_A": "1 Cu at 2.29, 1 Ta at 2.52", "distance_beyond_the_edge's_row_A": 1.12, "height_over_the_edge's_row_A": 1.76, "most_displaced_atom_of_the_slab": "Ta, by 0.06 Å", "adatom's_Bader_charge_e": -0.19, "adatom's_Hirshfeld_moment_muB": 0.11, "cell's_moment_muB": 0.79, "change_in_the_work_function_eV": -0.19, "adatom's_rough_share_of_the_motion_along_the_path": 0.98, "atoms_around_the_adatom_A": "Cu 0.00 0.00 0.00; Cu -0.92 0.75 -1.96; Ta 1.66 0.44 -1.84; Cu 0.40 2.75 -2.32; Cu -0.88 -1.27 -3.47; Ta -3.42 0.48 -1.88; Cu 0.38 0.85 -4.06; Cu 1.63 -1.33 -3.63"}, "saddle of the descent by exchange": {"energy_over_the_terrace_site_eV": -0.2, "nearest_neighbours_A": "1 Cu at 2.27, 1 Cu at 2.37, 1 Cu at 2.44, 1 Ta at 2.94", "distance_beyond_the_edge's_row_A": -0.79, "height_over_the_edge's_row_A": 1.61, "most_displaced_atom_of_the_slab": "Cu, by 0.61 Å", "adatom's_Bader_charge_e": -0.11, "adatom's_Hirshfeld_moment_muB": 0.0, "change_in_the_work_function_eV": -0.18, "adatom's_rough_share_of_the_motion_along_the_path": 0.33, "atoms_around_the_adatom_A": "Cu 0.00 0.00 0.00; Cu 0.17 -1.70 -1.49; Cu -1.15 0.98 -1.83; Cu 1.39 0.93 -1.78; Ta -2.34 -1.23 -1.28; Ta 2.66 -1.26 -1.30; Cu 0.14 3.06 -2.26; Cu -1.11 -0.98 -3.52; Cu 1.39 -0.98 -3.53; Cu 0.14 1.17 -3.95; Cu -3.63 0.99 -1.79"}, "site at the step's foot": {"energy_over_the_terrace_site_eV": -0.946, "nearest_neighbours_A": "1 Cu at 2.35, 1 Cu at 2.45, 1 Cu at 2.47, 1 Cu at 2.51, 1 Ta at 2.57", "distance_beyond_the_edge's_row_A": 2.3, "height_over_the_edge's_row_A": -0.09, "most_displaced_atom_of_the_slab": "Cu, by 0.20 Å", "adatom's_Bader_charge_e": -0.13, "adatom's_Hirshfeld_moment_muB": 0.0, "change_in_the_work_function_eV": 0.01, "atoms_around_the_adatom_A": "Cu 0.00 0.00 0.00; Cu -1.12 0.25 -2.04; Cu -1.01 2.21 -0.31; Cu 0.22 -1.88 -1.58; Cu 1.48 0.20 -2.01; Ta 1.55 2.04 -0.25; Cu -2.29 -1.88 -1.58; Cu 0.24 2.38 -2.47; Cu 2.74 -1.88 -1.59; Ta -3.52 1.99 -0.30; Cu -3.59 0.20 -2.05; Cu -2.28 2.39 -2.49; Cu -1.03 -1.56 -3.75"}, "saddle along the step's foot": {"energy_over_the_terrace_site_eV": -0.549, "nearest_neighbours_A": "1 Cu at 2.34, 1 Cu at 2.42, 1 Cu at 2.48, 1 Ta at 2.60", "distance_beyond_the_edge's_row_A": 2.89, "height_over_the_edge's_row_A": -0.16, "most_displaced_atom_of_the_slab": "Cu, by 0.10 Å", "adatom's_Bader_charge_e": -0.13, "adatom's_Hirshfeld_moment_muB": 0.0, "change_in_the_work_function_eV": 0.01, "adatom's_rough_share_of_the_motion_along_the_path": 0.87, "atoms_around_the_adatom_A": "Cu 0.00 0.00 0.00; Cu 0.11 0.82 -2.19; Cu -1.17 -1.31 -1.66; Cu 1.36 -1.29 -1.62; Ta 0.11 2.58 -0.33; Cu -2.41 0.85 -1.88; Cu 2.63 0.86 -1.90; Cu 0.10 -3.40 -1.21; Cu -2.41 2.86 -0.40; Cu 2.62 2.86 -0.41; Cu 0.10 -1.00 -3.84; Cu -1.16 2.97 -2.54; Cu 1.37 2.97 -2.54"}}, "clean_surface": {"work_function_eV": {"r²SCAN+rVV10": 4.54, "PBEsol": 4.53, "RPBE": 4.28}}, "free_atom": {"moment_muB": {"r²SCAN+rVV10": 1.0, "PBEsol": 1.0, "RPBE": 1.0}}, "run_times": ["r²SCAN+rVV10 relaxation of a bulk metal in the DFT code (1 atoms): 8 s on 8 vCPUs (AMD EPYC).", "r²SCAN+rVV10 relaxation of a clean slab (80 atoms): 507 s on 16 vCPUs (AMD EPYC).", "search for sites and paths on the learned potential PET-MAD-S v1.6.0 (81 atoms): 502 s on 8 vCPUs (AMD EPYC).", "r²SCAN+rVV10 single points that steer the search in the DFT code, 6 runs (81 atoms): 114 to 268 s each on 16 vCPUs (Intel Xeon).", "search for sites and paths on the learned potential PET-OMAD-S v1.0.0, corrected to the DFT points so far, 4 runs (81 atoms): 250 to 426 s each on 8 vCPUs (AMD EPYC, Intel Xeon).", "r²SCAN+rVV10 points that settle a minimum, and its search for lower states, in the DFT code, 3 runs (81 atoms): 664 to 1,105 s each on 16 vCPUs (AMD EPYC, Intel Xeon).", "r²SCAN+rVV10 points that settle a saddle, and its search for lower states, in the DFT code, 6 runs (81 atoms): 574 to 1,688 s each on 16 vCPUs (AMD EPYC, Intel Xeon).", "r²SCAN+rVV10 single point of a clean slab, with the search for lower states, in the DFT code (80 atoms): 750 s on 16 vCPUs (AMD EPYC).", "r²SCAN+rVV10 states of a free atom in the DFT code (1 atoms): 31 s on 8 vCPUs (AMD EPYC).", "r²SCAN+rVV10 single points for the adatom's vibrations in the DFT code, 6 runs (81 atoms): 190 to 681 s each on 16 vCPUs (AMD EPYC).", "PBEsol relaxation of a bulk metal in the DFT code (1 atoms): 7 s on 8 vCPUs (AMD EPYC).", "PBEsol relaxation of a clean slab, 2 runs (80 atoms): 31 to 377 s each on 16 vCPUs (AMD EPYC, Intel Xeon).", "PBEsol single point of a clean slab, with the search for lower states, in the DFT code (80 atoms): 338 s on 16 vCPUs (Intel Xeon).", "PBEsol states of a free atom in the DFT code (1 atoms): 11 s on 8 vCPUs (AMD EPYC).", "PBEsol points that settle a minimum, and its search for lower states, in the DFT code, 3 runs (81 atoms): 246 to 311 s each on 16 vCPUs (AMD EPYC, Intel Xeon).", "PBEsol points that settle a saddle, and its search for lower states, in the DFT code, 6 runs (81 atoms): 280 to 1,233 s each on 16 vCPUs (AMD EPYC, Intel Xeon).", "RPBE relaxation of a bulk metal in the DFT code (1 atoms): 6 s on 8 vCPUs (AMD EPYC).", "RPBE relaxation of a clean slab, 2 runs (80 atoms): 37 to 303 s each on 16 vCPUs (AMD EPYC).", "RPBE single point of a clean slab, with the search for lower states, in the DFT code (80 atoms): 303 s on 16 vCPUs (AMD EPYC).", "RPBE states of a free atom in the DFT code (1 atoms): 11 s on 8 vCPUs (AMD EPYC).", "RPBE points that settle a minimum, and its search for lower states, in the DFT code, 3 runs (81 atoms): 307 to 692 s each on 16 vCPUs (AMD EPYC, Intel Xeon).", "RPBE points that settle a saddle, and its search for lower states, in the DFT code, 6 runs (81 atoms): 414 to 797 s each on 16 vCPUs (AMD EPYC, Intel Xeon)."]}